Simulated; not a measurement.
{"step": "cyclo[CCCH2CH2CCCH2CH]* → cyclo[CCCH2CH2CCCHCH]* + H*", "face": "Ir(100)", "about": "Part of a network of reactions for the thermal atomic layer deposition of Ir on itself. The slab was cut from the crystal at rev-vdW-DF2's lattice (a = 3.859 Å), and is 7.7 Å thick, with its lowest 60% of atoms held. In rev-vdW-DF2 its surface energy is 22% above that of the lowest face that was tried, (111). In rev-vdW-DF2's tests of this slab with Cl, CO and an adatom, a finer k-mesh than the energies' moved an energy of adsorption by up to 0.009 eV (0.5%), a wider cell (where the site was the same) by 0.02 eV (0.9%), and more held layers by 0.06 eV (3.3%), where the percentages are of those energies' mean size. This face is as it was cut. A real clean Ir(100) takes on a denser, nearly hexagonal top layer, which many adsorbates undo, and which wasn't calculated.", "method": "Plane-wave PAW DFT in our DFT code. rev-vdW-DF2 made the structures and vibrations, from starts that learned potentials proposed, and r²SCAN+rVV10, optB88-vdW and RPBE are single points on those structures. optB88-vdW is close kin to rev-vdW-DF2, so their agreement shows little, and RPBE has no dispersion, so it binds large fragments too weakly. A star marks what is adsorbed. Each fragment is alone in its cell on a clean face, where a film that grows is crowded and rough. Energies are electronic, with no zero-point energy unless they say so. The slab is Ir80, with its lowest 48 atoms held, in a cell of 1.19 nm² by 25 Å, with a dipole correction. Its k-mesh is 2×2 shifted for structures and 3×3 shifted for energies, which are extrapolated from a Gaussian smearing of 0.2 eV. Each energy had a search for lower electronic states. rev-vdW-DF2's also tested for a magnet, and the other methods have spin only where it found one. Wavenumbers are with the slab held still, so by the reduced mass the stretch of a bond to one of its atoms is too low, by up to about half where that atom is much the lighter. Reactants and products are each at their lowest found, and apart, from runs that aren't among those timed here. Atoms count as bonded within 1.22 times the sum of their covalent radii plus 0.1 Å, and hollows of different stacking aren't told apart.", "search": "The learned potential PET-MAD began 18 scans and 40 guesses with the bonds half made, and refined the lowest, which it also tried at 24 other places. Another learned potential climbed from 32 copies of the lowest tops. DFT tried 2 of the lowest paths, and a lower one may exist. Moves between sites and conformers are taken to be faster than the step. One calculator jumped between all these structures, which is the likely cause of any warning on its trajectory's energy.", "known_errors": ["Against 15 barriers of small molecules on Ru, Rh, Ir and NiAl, derived from measurements (three are those of functionals that match molecular beams, one of them RPBE), the mean absolute error was 0.41 eV (46% of the mean size) in rev-vdW-DF2, 0.50 (55%) in r²SCAN+rVV10, 0.35 (39%) in optB88-vdW and 0.16 (18%) in RPBE. On average rev-vdW-DF2 put the 7 from the gas 0.56 eV (77%) too low, the 5 splittings on the surface 0.29 eV (31%) too low and the 3 recombinations 0.28 eV (22%) too high. In rev-vdW-DF2, 29 differences between them of over 0.2 eV (0.87 on average) were 58% off, and 86% had the right sign. So rev-vdW-DF2 missed our pass mark (0.2 eV and 25%, with differences under 50% off and 85% right in sign). RPBE met it. Trends between faces are barely tested. No measured case had a halogen, a precursor or a large ligand, or was on Mo or a silicide.", "A random 162 steps were searched again on PET-MAD alone, about three times as hard and from another seed. In rev-vdW-DF2 its top was over 0.1 eV lower (about 14% of a typical barrier) in 24, and that much higher in 11. Only 10 of the lower ones were converged saddles that lead to the products, and those were at most 0.5 eV lower.", "As a test of the program alone, VASP made r²SCAN+rVV10 single points on the same structures for 1099 steps of smaller fragments without spin. Its barriers differed from our DFT code's by a mean 0.004 eV (0.6% of their mean size), and by at most 0.03."], "outcome": "The top is a saddle that was converged on DFT's forces, with a negative curvature along its mode. DFT relaxations from its two sides gave the structures before and after it. Those could stop at 0.05 eV/Å, so either may be a shelf and no true minimum.", "top_above_the_reactants_eV": {"rev-vdW-DF2": 1.13, "r²SCAN+rVV10": 1.06, "optB88-vdW": 1.18, "RPBE": 1.17, "range": "0.12 eV, 11% of their mean size (0.12 eV without RPBE)"}, "reaction_energy_eV": {"rev-vdW-DF2": -0.14, "r²SCAN+rVV10": -0.26, "optB88-vdW": -0.09, "RPBE": -0.09, "range": "0.17 eV, 117% of their mean size (0.17 eV without RPBE)", "signs": "agree"}, "rates": {"about": "By transition-state theory, at kT/h over the highest in free energy of the top and the two sides, with no tunnelling, diffusion or count of equivalent paths. Where two fragments meet, a constant is per site, and is to be multiplied by both coverages. The adsorbate's atoms vibrate harmonically on a rigid slab, with imaginary modes and those under 50 cm⁻¹ raised to that, which understates the entropy of what is loosely bound.", "°C": [200, 300, 400], "forward": {"rev-vdW-DF2_zero_point_change_to_the_top_eV": -0.22, "rev-vdW-DF2_prefactor_over_the_top_at_300_°C_per_s": "4.3e+13", "log10_rate_constant_per_s": {"rev-vdW-DF2": [3.8, 5.6, 6.9], "r²SCAN+rVV10": [4.6, 6.3, 7.5], "optB88-vdW": [3.3, 5.2, 6.6], "RPBE": [3.4, 5.3, 6.6], "range": [1.3, 1.1, 0.9], "range_without_RPBE": [1.3, 1.1, 0.9]}}, "backward": {"rev-vdW-DF2_zero_point_change_to_the_top_eV": -0.09, "rev-vdW-DF2_prefactor_over_the_top_at_300_°C_per_s": "3.1e+13", "log10_rate_constant_per_s": {"rev-vdW-DF2": [0.8, 3.1, 4.7], "r²SCAN+rVV10": [0.2, 2.6, 4.3], "optB88-vdW": [0.8, 3.1, 4.7], "RPBE": [0.8, 3.1, 4.7], "range": [0.6, 0.5, 0.4], "range_without_RPBE": [0.6, 0.5, 0.4]}}}, "in_rev-vdW-DF2": {"apart": {"cyclo[CCCH2CH2CCCH2CH]*": "C to 2 Ir (×4); C to 1 Ir", "cyclo[CCCH2CH2CCCHCH]*": "C to 2 Ir (×4); C to 1 Ir (×2)", "H*": "H to 2 Ir"}, "along_the_path": {"before": {"eV_against_the_top_on_the_structures_mesh": -0.8, "parting_C11–H12_Å": 1.1, "bonded": "C to 2 Ir (×4); C to 1 Ir"}, "top": {"eV_against_the_top_on_the_structures_mesh": 0.0, "parting_C11–H12_Å": 1.55, "bonded": "C to 2 Ir (×4); H to 1 Ir; C to 1 Ir"}, "after": {"eV_against_the_top_on_the_structures_mesh": -0.92, "parting_C11–H12_Å": 3.04, "bonded": "C to 2 Ir (×4); H to 1 Ir"}}, "at_the_top": {"bonds_to_the_slab_Å": {"C1–Ir(s)": [2.01, 2.19], "C2–Ir(s)": [2.02, 2.23], "C9–Ir(s)": [2.11, 2.15], "C10–Ir(s)": [2.02, 2.13], "H12–Ir(s)": [1.76], "C14–Ir(s)": [2.32]}, "own_bonds_Å": {"C1–C2": 1.41, "C2–C3": 1.52, "C3–C6": 1.57, "C6–C9": 1.53, "C9–C10": 1.45, "C10–C11": 1.5, "C1–C14": 1.45, "C11–C14": 1.46}, "bader_charge_e": -0.63, "bader_charges_e": {"C1": -0.26, "C2": -0.17, "C3": 0.05, "C6": 0.05, "C9": -0.2, "C10": -0.24, "C11": -0.02, "C14": -0.05}, "work_function_eV": {"clean": 5.81, "with_it": 4.59}, "d_band_centre_of_the_bonded_atoms_when_clean_eV": -2.02, "largest_move_of_a_slab_atom_Å": 0.2, "wavenumbers_cm-1": "970i 109 155 179 196 229 287 315 378 409 462 484 513 584 617 621 680 734 746 792 822 853 884 910 991 996 1022 1057 1160 1173 1209 1231 1236 1247 1285 1291 1401 1418 1432 2930 2942 2991 3008 3015 3064", "structure_Å": "C1 0.00 0.00 1.54; C2 0.91 1.07 1.63; C3 0.90 1.97 2.86; H4 1.80 2.60 2.84; H5 0.96 1.34 3.76; C6 -0.37 2.89 2.94; H7 -0.99 2.59 3.80; H8 -0.04 3.92 3.12; C9 -1.23 2.85 1.68; C10 -2.19 1.77 1.54; C11 -2.29 0.51 2.34; H12 -3.33 -0.31 1.52; H13 -2.92 0.51 3.24; C14 -1.17 -0.42 2.29; H15 -1.12 -1.23 3.02; Ir(s) -0.74 -1.30 0.19; Ir(s) -0.63 1.52 0.09; Ir(s) 2.08 1.49 0.04; Ir(s) -0.79 4.21 0.13; Ir(s) -3.53 1.55 0.05; Ir(s) -3.49 -1.23 0.03"}}, "run_times": ["a search for a fragment's poses with the learned potential PET-MAD (95 atoms): 621 s on 16 vCPUs (AMD EPYC).", "a search for a step's saddles with the learned potential PET-MAD (95 atoms): 862 s on 16 vCPUs (AMD EPYC).", "rev-vdW-DF2 search for a saddle and its ends in our DFT code, with the learned potential PET-MAD choosing the steps, 2 runs (95 atoms): 643 to 966 s each on 16 vCPUs (AMD EPYC).", "rev-vdW-DF2 relaxation of a slab in our DFT code (80 atoms): 58 s on 16 vCPUs (Intel Xeon).", "rev-vdW-DF2 single point on a slab in our DFT code, with a search for lower electronic states, 3 runs (80 to 95 atoms): 29 to 845 s each on 16 vCPUs (AMD EPYC, Intel Xeon).", "r²SCAN+rVV10 single point on a slab in our DFT code, with a search for lower electronic states, 2 runs (80 to 95 atoms): 193 to 453 s each on 16 vCPUs (AMD EPYC, Intel Xeon).", "optB88-vdW single point on a slab in our DFT code, with a search for lower electronic states, 2 runs (80 to 95 atoms): 49 to 116 s each on 16 vCPUs (AMD EPYC, Intel Xeon).", "RPBE single point on a slab in our DFT code, with a search for lower electronic states, 2 runs (80 to 95 atoms): 56 to 122 s each on 16 vCPUs (AMD EPYC, Intel Xeon).", "searches for saddles and their ends with a learned potential, and not DFT (95 atoms): 24 s on one shared H100.", "rev-vdW-DF2 force constants of an adsorbate by finite differences in our DFT code, 3 runs (95 atoms): 931 to 2,017 s each on 16 vCPUs (AMD EPYC, Intel Xeon)."]}